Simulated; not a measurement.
{"formula": "Tl6SeI4", "space_group": "P4/mnc", "property": "relaxed structure and ground state", "method": {"name": "PBEsol", "program": "dft", "in_general": "The crystal is relaxed with density functional theory in a plane-wave PAW code, using PBEsol, a GGA functional, with spin. DFT starts from a learned potential's guess (PET-MAD or PET-OMat) where that lies near the starting structure, and from the starting structure too where the guess goes far. A few collinear magnetic orders are tried wherever a moment survives, and the relaxation keeps the starting symmetry unless such an order lowers it. All this is at 0 K, for perfectly ordered crystals, without zero-point energy, spin–orbit coupling, a Hubbard U or long-range dispersion forces.", "caveats": ["Spin–orbit coupling, which is left out, may narrow this gap. In our tests on 202 insulators with thallium, pooled over methods from PBE and r²SCAN to hybrids and G₀W₀, it took 0.15 eV off the gap in the median, and up to 1.0."]}, "values": {"volume_Å3_per_atom": 35.78, "density_g_per_cm3": 7.65, "formation_energy_eV_per_atom": -0.523, "band_gap_eV": 1.25, "least_direct_gap_eV": 1.25, "magnetic_order": "none"}, "structure": {"cell": {"a": 9.047, "c": 9.617}, "sites": [["Tl", "4e", 0, 0, 0.3073], ["Tl", "8h", 0.1061, 0.3183, 0], ["Se", "2a", 0, 0, 0], ["I", "8g", 0.1656, 0.6656, 0.25]], "relaxed_in": "PBEsol", "starting_structure": "a measured one from the Crystallography Open Database", "before_relaxation": {"space_group": "P4/mnc", "cell": {"a": 9.178, "c": 9.675}, "sites": [["Tl", "4e", 0, 0, 0.3054], ["Tl", "8h", 0.1095, 0.317, 0], ["Se", "2a", 0, 0, 0], ["I", "8g", 0.163, 0.663, 0.25]]}}, "measured": ["Measured at an unlisted temperature: a = 9.178 Å and c = 9.675 Å (Johnsen et al., Journal of the American Chemical Society, 2011; COD 4106340). The relaxed volume is 3.4% smaller. In the measured cell, the relaxed fractional coordinates put every atom within 0.04 Å of its measured place."], "notes_on_the_results": {"notes": ["Relaxed Tl₆SeI₄: space group P4/mnc, 22 atoms in the primitive cell, 35.78 Å³ per atom, 7.65 g/cm³", "Neighbours: Tl1 has 1 Se at 2.95 Å, 4 I at 3.42 Å and 1 Tl at 3.71 Å. Tl2 has 1 Se at 3.04 Å, 6 I (2 at 3.44, 2 at 3.46 and 2 at 3.99 Å) and 1 Tl at 3.81 Å. Se has 6 Tl (2 at 2.95 and 4 at 3.04 Å). I has 8 Tl (6 at 3.42 to 3.46 and 2 at 3.99 Å).", "Formation energy: −0.523 eV per atom, from hcp Tl (space group P6_3/mmc), trigonal Se (space group P3_121) and solid I₂ (space group Cmce).", "Magnetism: no moments survive from a start with parallel spins.", "Band gap (PBEsol): 1.25 eV, direct, at Γ. Spin–orbit coupling, which is left out, may narrow this gap. In our tests on 202 insulators with thallium, pooled over methods from PBE and r²SCAN to hybrids and G₀W₀, it took 0.15 eV off the gap in the median, and up to 1.0."]}, "run_times": {"this_calculation": ["PBEsol single point (22 atoms, 3×3×3 k-mesh, spin-polarised): 48 s on 4 vCPUs (AMD EPYC).", "PBEsol relaxation, 2 runs (22 atoms): 9 s (54 k-points, 3 steps) and 11 s (3×3×3 k-mesh, 7 steps) on 16 vCPUs (AMD EPYC).", "PBEsol single point with band energies (22 atoms, 3×3×3 k-mesh, bands at 52 k-points): 16 s on 16 vCPUs (AMD EPYC).", "PBEsol single point with band energies (22 atoms, 3×3×3 k-mesh, bands at 5 k-points): 15 s on 4 vCPUs (AMD EPYC).", "Together these used 14 vCPU-minutes."]}}